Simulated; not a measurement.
{"formula": "Gd2O2(SO4)", "space_group": "C2/c", "property": "band gap", "method": {"name": "HSE06, without phonons or spin–orbit coupling", "program": "dft", "known_error": "In our tests on 19 crystals other than halides to which it gave over 6 eV, HSE06 missed the measured gap, mostly an edge of absorption, by 0.65 eV on average, and was usually too narrow."}, "notes": ["HSE06's band edges were sought on its k-mesh, at points where the ground state's bands lie at or near their edges, and where its own levels pointed to a narrower gap. So a place that symmetry doesn't fix is usually taken from those bands, and is only rough.", "HSE06 with spin–orbit coupling isn't set up here for magnets.", "Coordinates of k are in the reciprocal axes of the conventional cell.", "The remaining notes are on the crystal's structure and ground state.", "r²SCAN can choose the wrong magnetic order, or give one to a crystal that really has none."], "structure": {"cell": {"a": 13.64, "b": 4.181, "c": 8.095, "beta": 107.66}, "sites": [["Gd", "8f", 0.1701, 0.008, 0.0844], ["S", "4e", 0, 0.4445, 0.25], ["O", "8f", 0.0007, 0.2344, 0.3987], ["O", "8f", 0.0933, 0.3573, 0.7966], ["O", "8f", 0.2458, 0.4826, 0.623]], "relaxed_in": "r²SCAN", "starting_structure": "a guess, made by putting other elements into another crystal's structure, and relaxing or resizing it with learned potentials"}, "values": {"band_gap_eV": 6.94, "gap_type": "indirect", "valence_top_at": "near k = (0.67, 0.27, −0.42)", "conduction_bottom_at": "Γ", "least_direct_gap_eV": 7.05, "least_direct_gap_at": "Γ", "band_gap_with_spin_orbit_eV": null}, "ground_state": {"method": "r²SCAN", "program": "dft", "energy_above_hull_meV_per_atom": 0, "band_gap_eV": 4.84, "magnetic_order": "antiferromagnetic"}, "run_times": {"this_property": ["HSE06 single point with band energies (18 atoms, 30 k-points, bands at 6 k-points, spin-polarised): 1.7 min on 16 vCPUs (Intel Xeon)."]}}